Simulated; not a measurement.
{"formula": "Na3AgIn2", "space_group": "Fd-3m", "property": "relaxed structure and formation energy", "method": {"name": "r²SCAN", "program": "dft", "known_error": "On alloys and other crystals with few anions or none in our tests, it missed measured formation enthalpies by 0.05 eV per atom and volumes by 1.5% on average. Its competing phases and elements may have used any of our builds. Put on one zero, their energies agreed within 0.13 meV per atom in nine of ten, but about one magnetic run in fifty ended in another state."}, "notes": ["A learned potential took the relaxation's first steps, and DFT finished it. No distortion of lower symmetry was looked for, except any that an order of spins or orbitals brings, so the crystal may be unstable against one.", "The hull is built from a list of measured and predicted phases of these elements, in the same method. Most of those were relaxed by a learned potential and then loosely by DFT, which in a few left the potential's cell as it was.", "In our tests the cohesive energies of 22 transition metals missed by 0.4 eV per atom on average, and a compound carries its elements' errors in proportion.", "The states at the Fermi level are averaged over about 0.1 eV.", "The formation energy is relative to bcc Na, fcc Ag and tetragonal In.", "Our list of phases has no other structure of this formula, so none was compared."], "values": {"formation_energy_eV_per_atom": -0.196, "energy_above_hull_meV_per_atom": 0, "cohesive_energy_eV_per_atom": 2.01, "band_gap_eV": 0.0, "states_at_fermi_level_per_eV_per_atom": 0.36, "unenhanced_sommerfeld_coefficient_mJ_per_K2_per_mol_of_atoms": 0.85, "density_g_per_cm3": 4.24, "volume_Å3_per_atom": 26.53, "magnetic_order": "none", "dimensions_of_bonding": 3, "is_polar": false, "nearest_neighbours_Å": {"Ag–In": 2.95, "Na–In": 3.28}, "neighbours": {"Na": "4 In (2 at 3.28 and 2 at 3.31 Å), 2 Ag at 3.35 Å and 8 Na (4 at 3.52 and 4 at 3.96 Å)", "Ag": "6 In at 2.95 Å and 6 Na at 3.35 Å [icosahedron]", "In": "3 Ag at 2.95 Å, 3 In at 3.17 Å and 6 Na (3 at 3.28 and 3 at 3.31 Å) [icosahedron]"}, "lowest_mixture_of_other_formulas": [{"formula": "NaIn", "space_group": "Fd-3m", "share_of_atoms": 0.5, "formation_energy_eV_per_atom": -0.254, "structure_is_from": "the Materials Project"}, {"formula": "NaAg2", "space_group": "Fd-3m", "share_of_atoms": 0.25, "formation_energy_eV_per_atom": -0.074, "structure_is_from": "the Materials Project"}, {"formula": "Na2In", "space_group": "C222_1", "share_of_atoms": 0.25, "formation_energy_eV_per_atom": -0.18, "structure_is_from": "the Materials Project"}], "energy_above_that_mixture_meV_per_atom": -6}, "measured": ["Measured at an unlisted temperature: a = 13.714 Å (Li and Corbett, Inorganic Chemistry, 2005; COD 4331400). The relaxed volume is 1.3% smaller. In the measured cell, the relaxed fractional coordinates put every atom within 0.03 Å of its measured place.", "Measured: volume 26.87 Å³/atom (diffraction)."], "structure": {"origin_choice": 2, "cell": {"a": 13.656}, "sites": [["Na", "48f", 0.42, 0.125, 0.125], ["Ag", "16c", 0, 0, 0], ["In", "32e", 0.2072, 0.2072, 0.2072]], "relaxed_in": "r²SCAN", "before_relaxation": {"source": "a measured one from the Crystallography Open Database", "space_group": "Fd-3m", "origin_choice": 2, "cell": {"a": 13.714}, "sites": [["Na", "48f", 0.4218, 0.125, 0.125], ["Ag", "16c", 0, 0, 0], ["In", "32e", 0.2071, 0.2071, 0.2071]]}}, "notes_on_the_results": {"notes": ["The relaxed crystal is itself among the listed phases, one from the Materials Project, and the Materials Project or the COD lists a sample in its space group.", "No moments survive from a start with parallel spins."]}, "run_times": {"relaxation_and_ground_state": ["r²SCAN single point, 3 runs (24 atoms): from 13 s (4×4×4 k-mesh, light settings) to 21 s (16 k-points, spin-polarised) on 4 vCPUs (AMD EPYC), summing to 52 s.", "r²SCAN single point (24 atoms, 4×4×4 k-mesh, spin-polarised, light settings): 11 s on 16 vCPUs (AMD EPYC).", "r²SCAN relaxation (24 atoms, 4×4×4 k-mesh, 4 steps): 11 s on 16 vCPUs (AMD EPYC).", "r²SCAN single point with band energies (24 atoms, 4×4×4 k-mesh, bands at 32 k-points): 16 s on 16 vCPUs (AMD EPYC).", "Together these used 14 vCPU-minutes."]}}